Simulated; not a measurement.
{"material": "amorphous SiO₂/largely crystalline HfO₂ with an oxide layer of 50% B and 50% Bi", "family": "dipole layers between amorphous silica and largely crystalline hafnia", "design": {"dopant": "Bi", "codopant": "B", "share": 50}, "added_cations_1e14_per_cm2": {"B": 3.63, "Bi": 3.63}, "method": "Learned potentials made this structure. NEP89 quenched the two films, and PET-MAD relaxed them, and then, with every mass set to 25 u, melted the middle of the stack at 5000 K, held it at 3200 K for 4.5 ps, cooled it to 1400 K in 9 ps and then to 100 K, and relaxed it. r²SCAN at 500 eV (PAW, Γ point, dipole correction) then relaxed it for up to 12 steps, towards 0.12 eV/Å. Atoms tagged 0 stayed where the potentials put them, and those tagged 2 moved as one body. The undoped stacks' and crystalline oxides' values were calculated beforehand in the DFT code, with the same PAW files. A threshold shift is the vacuum step of a blank, which is the same stack with a layer of HfO₂, less this stack's.", "check_against_measurements": "This method missed its check: for six elements, differences between mean shifts were 0.32 V off, where 0.25 was allowed and predicting no change gives 0.44. That supports a large change's direction, and not its size. The other quantities are unchecked. No measured shift was compared for B. No measured shift was compared for Bi.", "limits": "There is no silicon channel, gate metal or fixed charge, and the layer was put at the interface by hand. The potentials have no explicit long-range electrostatics. PET-MAD's energies favour large dipoles more than r²SCAN's do, so it probably exaggerates differences between layers. The slab's free faces can set its gap. The melt's height is fixed by an assumed volume for each oxide, which the added thickness mostly repeats.", "note": "This is one small glass. Its step scatters from glass to glass by 0.6 to 1.2 V, depending on the layer, so only the mean of many is a prediction. A state's shares are as the DFT code divides it among the atoms, and another division would give other shares.", "zero_of_the_shifts": "The blank only adds HfO₂ to HfO₂, which should shift nothing, yet its vacuum step lies 0.26 ± 0.05 V from that of the stack with no layer, for an unknown cause. So the zero of these shifts is unsure by about that much, and those from the blank were mostly more negative than the measured ones.", "threshold_shift_of_all_cells_V": {"mean": -0.601, "standard_error": 0.066, "cells": 128, "mean_from_the_stack_with_no_layer": -0.336}, "r2SCAN": {"vacuum_step_hafnia_less_silica_eV": 0.1, "slab_gap_eV": 3.148, "highest_filled_state_shares": {"O": 0.95, "Si": 0.0, "Hf": 0.05, "Bi": 0.0, "B": 0.0}, "lowest_empty_state_shares": {"O": 0.53, "Si": 0.46, "Hf": 0.0, "Bi": 0.01, "B": 0.0}, "threshold_shift_V": -1.396, "largest_force_left_eV_per_angstrom": 0.067, "dopants": {"B": {"effective_coordination_number": 2.97, "oxygen_bond_angstrom": 1.365, "share_of_its_oxygens_on_Si": 0.5, "share_of_its_oxygens_on_Hf": 0.5}, "Bi": {"effective_coordination_number": 3.17, "oxygen_bond_angstrom": 2.143, "share_of_its_oxygens_on_Si": 0.31, "share_of_its_oxygens_on_Hf": 0.69}}, "Si_O_Si_bridges": 42, "oxygens_on_one_Si": 11, "O_O_bonds": 0}, "structure_from_the_learned_potentials": {"cell_angstrom": [10.5, 10.5, 29.0], "elements": "O O Si O O O O Si O O O Si O O O Si O Si Si O O O O O O O Si O Si Si O O O Si O O Si O Si O Si O O O O Si O O Si O Si O O O O Si O O Si O O Si Si O O Si Si O Si Si O O O O Hf O O O O O O O O O Hf Hf O Hf Hf O O Hf O Hf O O O Hf O Hf Hf O O O O O O Hf Hf O O O Hf Hf O O Hf O Hf O O Hf O O O Hf O O O O Hf Hf O Hf O O O Hf O O O O Hf Hf Bi O O Bi O O B B O O O O O B B Bi Bi O O O", "tags": "10001001100001100100101100100110101011111001100111110011100001001111001122121112221222121112211211212121222122111212121122221221111222112111212111111111111111111111", "positions_angstrom": [[6.287, 8.505, 9.725], [10.329, 9.98, 5.356], [3.38, 1.358, 6.059], [6.757, 5.049, 8.253], [0.759, 9.395, 9.829], [6.169, 8.656, 5.556], [4.841, 9.188, 7.738], [5.111, 9.196, 12.822], [2.6, 2.851, 17.053], [3.032, 5.545, 5.131], [8.821, 7.913, 5.432], [7.364, 7.682, 6.099], [7.902, 3.769, 6.284], [8.598, 7.373, 10.102], [4.037, 1.909, 12.209], [0.332, 0.782, 6.174], [10.494, 8.426, 7.464], [3.939, 2.213, 9.08], [10.331, 9.633, 8.553], [9.469, 2.91, 8.28], [9.078, 4.767, 10.342], [4.723, 3.605, 8.88], [5.2, 5.626, 10.597], [4.971, 1.226, 9.854], [10.488, 4.592, 6.576], [1.016, 7.548, 5.165], [10.063, 3.629, 9.598], [3.54, 8.05, 5.793], [9.413, 3.357, 6.719], [4.378, 6.888, 11.33], [10.39, 4.463, 12.961], [0.295, 0.471, 7.778], [10.196, 2.44, 10.665], [10.304, 8.426, 5.834], [5.471, 7.7, 12.243], [1.853, 0.997, 5.738], [0.723, 9.931, 11.37], [4.785, 6.537, 8.264], [5.362, 1.378, 11.427], [7.758, 4.293, 13.356], [2.535, 1.985, 11.609], [9.912, 2.078, 5.852], [6.963, 6.157, 5.796], [6.437, 2.172, 14.037], [0.811, 4.553, 9.065], [3.625, 4.202, 5.897], [1.872, 6.428, 7.296], [1.876, 0.525, 11.631], [7.768, 8.429, 9.137], [3.876, 7.946, 10.151], [5.303, 5.139, 9.03], [2.651, 2.45, 10.045], [3.558, 1.579, 7.666], [3.666, 2.724, 5.207], [6.548, 2.501, 11.537], [4.911, 8.065, 8.91], [5.765, 10.407, 11.963], [4.324, 0.111, 5.592], [2.386, 6.914, 5.812], [5.187, 4.408, 6.264], [7.48, 7.823, 7.699], [8.871, 6.159, 11.032], [4.714, 9.126, 6.137], [2.556, 3.998, 7.12], [9.857, 0.228, 17.862], [9.106, 5.142, 13.7], [7.398, 2.752, 12.921], [1.69, 3.035, 12.476], [6.7, 4.818, 6.641], [1.29, 4.928, 7.532], [0.772, 8.65, 12.322], [8.749, 9.696, 9.013], [6.395, 5.689, 23.805], [1.145, 8.443, 22.044], [2.208, 4.612, 16.241], [1.137, 5.716, 21.853], [0.698, 4.63, 17.775], [8.884, 6.411, 12.576], [6.377, 4.451, 20.287], [4.649, 8.445, 22.033], [4.648, 0.47, 21.848], [6.396, 0.439, 23.8], [8.305, 7.621, 17.933], [2.893, 5.691, 23.799], [9.898, 9.563, 22.342], [8.143, 1.726, 23.437], [8.808, 2.291, 19.158], [8.144, 6.975, 23.435], [3.072, 7.924, 17.501], [2.977, 4.458, 20.189], [6.335, 1.606, 19.604], [4.645, 1.728, 23.431], [4.644, 3.194, 22.042], [4.67, 0.291, 19.736], [1.699, 9.246, 17.92], [9.895, 8.128, 23.869], [8.209, 4.967, 18.162], [8.127, 0.422, 19.675], [6.393, 8.13, 23.856], [4.689, 5.613, 19.636], [4.645, 6.98, 23.426], [10.358, 6.852, 19.045], [6.393, 2.88, 23.866], [6.484, 6.905, 19.836], [1.141, 3.191, 22.042], [9.892, 5.686, 23.805], [8.151, 8.44, 22.044], [8.76, 9.469, 16.673], [9.89, 4.31, 22.335], [9.892, 2.878, 23.862], [4.551, 9.334, 18.314], [9.889, 4.673, 20.287], [8.454, 6.14, 19.712], [2.892, 4.311, 22.335], [6.444, 9.619, 20.221], [2.898, 8.13, 23.856], [1.068, 10.329, 19.4], [9.898, 0.438, 23.814], [10.011, 6.524, 16.97], [4.978, 6.79, 17.807], [2.892, 2.879, 23.862], [2.898, 9.563, 22.331], [8.151, 0.464, 21.857], [4.646, 5.715, 21.849], [4.116, 8.3, 15.705], [1.143, 1.727, 23.434], [2.9, 0.439, 23.798], [7.25, 2.773, 16.794], [1.303, 1.783, 18.726], [3.674, 1.694, 18.798], [6.97, 3.313, 18.73], [6.395, 4.312, 22.336], [8.142, 3.187, 22.042], [1.142, 6.977, 23.433], [7.326, 10.147, 18.0], [8.239, 0.355, 15.423], [8.142, 5.714, 21.853], [1.2, 5.431, 19.674], [5.222, 4.288, 18.07], [2.847, 6.734, 19.164], [1.14, 0.468, 21.853], [1.669, 6.626, 16.556], [6.402, 9.563, 22.331], [6.337, 8.331, 18.421], [5.829, 5.394, 16.352], [9.312, 5.548, 15.223], [3.96, 5.159, 15.586], [6.361, 1.143, 15.815], [6.48, 8.406, 16.276], [3.51, 9.291, 12.942], [5.416, 8.641, 15.448], [9.602, 1.599, 11.609], [3.108, 6.44, 12.198], [9.802, 9.786, 20.228], [2.858, 9.927, 20.268], [1.358, 3.873, 14.672], [10.044, 8.174, 15.954], [2.574, 2.149, 18.194], [1.005, 3.776, 13.377], [10.014, 2.405, 17.445], [2.222, 7.808, 13.588], [9.834, 0.267, 11.57], [8.84, 2.082, 12.62], [5.784, 9.316, 14.289]]}, "structure_after_r2SCAN": {"cell_angstrom": [10.5, 10.5, 29.0], "elements": "O O Si O O O O Si O O O Si O O O Si O Si Si O O O O O O O Si O Si Si O O O Si O O Si O Si O Si O O O O Si O O Si O Si O O O O Si O O Si O O Si Si O O Si Si O Si Si O O O O Hf O O O O O O O O O Hf Hf O Hf Hf O O Hf O Hf O O O Hf O Hf Hf O O O O O O Hf Hf O O O Hf Hf O O Hf O Hf O O Hf O O O Hf O O O O Hf Hf O Hf O O O Hf O O O O Hf Hf Bi O O Bi O O B B O O O O O B B Bi Bi O O O", "tags": "10001001100001100100101100100110101011111001100111110011100001001111001122121112221222121112211211212121222122111212121122221221111222112111212111111111111111111111", "positions_angstrom": [[6.293, 8.51, 9.713], [10.329, 9.98, 5.356], [3.38, 1.358, 6.059], [6.757, 5.049, 8.253], [0.795, 9.286, 9.778], [6.169, 8.656, 5.556], [4.841, 9.188, 7.738], [5.343, 9.124, 12.884], [3.233, 2.352, 16.805], [3.032, 5.545, 5.131], [8.821, 7.913, 5.432], [7.364, 7.682, 6.099], [7.902, 3.769, 6.284], [8.559, 7.303, 10.131], [4.202, 1.85, 12.207], [0.332, 0.782, 6.174], [10.494, 8.426, 7.464], [4.021, 2.175, 9.087], [10.331, 9.633, 8.553], [9.469, 2.91, 8.28], [9.133, 4.715, 10.336], [4.723, 3.605, 8.88], [5.242, 5.604, 10.586], [5.114, 1.227, 9.841], [10.488, 4.592, 6.576], [1.016, 7.548, 5.165], [10.114, 3.584, 9.595], [3.54, 8.05, 5.793], [9.413, 3.357, 6.719], [4.45, 6.859, 11.354], [10.652, 4.291, 12.9], [0.295, 0.471, 7.778], [10.315, 2.36, 10.593], [10.304, 8.426, 5.834], [5.595, 7.656, 12.196], [1.853, 0.997, 5.738], [0.973, 9.773, 11.329], [4.784, 6.534, 8.258], [5.524, 1.315, 11.43], [7.998, 4.153, 13.361], [2.709, 1.774, 11.592], [9.912, 2.078, 5.852], [6.963, 6.157, 5.796], [6.804, 1.936, 14.129], [0.847, 4.53, 9.06], [3.625, 4.202, 5.897], [1.872, 6.428, 7.296], [2.25, 0.249, 11.439], [7.779, 8.393, 9.155], [3.901, 7.91, 10.179], [5.307, 5.135, 9.027], [2.756, 2.383, 10.076], [3.558, 1.579, 7.666], [3.666, 2.724, 5.207], [6.72, 2.412, 11.599], [4.914, 8.058, 8.921], [5.92, 10.345, 11.969], [4.324, 0.111, 5.592], [2.386, 6.914, 5.812], [5.187, 4.408, 6.264], [7.48, 7.823, 7.699], [8.938, 6.099, 11.042], [4.714, 9.126, 6.137], [2.556, 3.998, 7.12], [10.684, -0.225, 17.617], [9.385, 4.969, 13.66], [7.628, 2.599, 12.955], [1.709, 2.593, 12.526], [6.7, 4.818, 6.641], [1.29, 4.928, 7.532], [1.05, 8.515, 12.3], [8.764, 9.664, 9.05], [7.154, 5.167, 23.664], [1.904, 7.921, 21.904], [2.902, 4.176, 16.071], [1.895, 5.194, 21.713], [1.423, 4.191, 17.633], [9.115, 6.279, 12.586], [7.159, 3.97, 20.144], [5.408, 7.923, 21.892], [5.406, -0.052, 21.707], [7.154, -0.083, 23.66], [9.065, 7.177, 17.698], [3.651, 5.169, 23.658], [10.656, 9.041, 22.202], [8.902, 1.204, 23.297], [9.561, 1.778, 19.045], [8.902, 6.453, 23.294], [3.804, 7.438, 17.412], [3.73, 3.947, 20.031], [7.067, 1.12, 19.461], [5.404, 1.206, 23.291], [5.402, 2.672, 21.902], [5.4, -0.197, 19.572], [2.443, 8.77, 17.811], [10.653, 7.606, 23.729], [8.971, 4.482, 18.042], [8.844, -0.075, 19.572], [7.151, 7.608, 23.716], [5.437, 5.097, 19.495], [5.403, 6.458, 23.286], [11.064, 6.363, 18.943], [7.151, 2.358, 23.726], [7.259, 6.424, 19.667], [1.899, 2.669, 21.901], [10.651, 5.164, 23.664], [8.91, 7.918, 21.904], [9.549, 9.045, 16.491], [10.649, 3.788, 22.194], [10.65, 2.356, 23.722], [5.313, 8.834, 18.172], [10.648, 4.155, 20.15], [9.201, 5.619, 19.615], [3.65, 3.789, 22.194], [7.185, 9.124, 20.061], [3.657, 7.608, 23.715], [1.824, 9.884, 19.267], [10.657, -0.084, 23.673], [10.698, 6.079, 16.863], [5.713, 6.279, 17.672], [3.651, 2.357, 23.721], [3.656, 9.04, 22.19], [8.909, -0.058, 21.716], [5.405, 5.193, 21.709], [4.742, 7.799, 15.576], [1.902, 1.204, 23.293], [3.658, -0.084, 23.658], [8.083, 2.276, 16.681], [2.063, 1.334, 18.587], [4.426, 1.125, 18.466], [7.734, 2.82, 18.603], [7.154, 3.789, 22.196], [8.9, 2.665, 21.902], [1.9, 6.455, 23.293], [8.12, 9.655, 17.845], [8.916, -0.13, 15.216], [8.901, 5.192, 21.712], [1.95, 4.939, 19.547], [5.973, 3.765, 17.935], [3.598, 6.242, 19.066], [1.899, -0.054, 21.712], [2.412, 6.169, 16.445], [7.16, 9.041, 22.191], [7.1, 7.834, 18.237], [6.544, 4.889, 16.199], [9.66, 5.291, 15.182], [4.675, 4.625, 15.436], [7.074, 0.67, 15.776], [7.114, 7.951, 16.072], [3.777, 9.282, 13.189], [6.01, 8.234, 15.323], [9.853, 1.52, 11.606], [3.246, 6.391, 12.291], [10.55, 9.322, 20.06], [3.611, 9.456, 20.126], [1.757, 3.795, 14.556], [10.836, 7.721, 15.78], [3.3, 1.636, 17.95], [1.237, 3.569, 13.34], [10.756, 1.968, 17.321], [2.436, 7.766, 13.729], [10.178, 0.212, 11.621], [9.067, 1.969, 12.604], [6.245, 9.098, 14.235]]}, "run_times": ["melt and quench of 2 cells with the learned potential PET-MAD, 64 runs (164 atoms): 2,165 to 8,249 s each on 4 vCPUs (AMD EPYC, Intel Xeon).", "r²SCAN relaxation, 128 runs (164 atoms): 113 to 926 s each on 16 vCPUs (AMD EPYC, Intel Xeon).", "HSE06 single point, 4 runs (164 atoms): 850 to 1,168 s each on 16 vCPUs (Intel Xeon)."]}